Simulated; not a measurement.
{"formula": "Mg3Nb2O8", "space_group": "C2/m", "property": "surface energy and band edges", "of": {"face": "(1 1 0)", "termination": "half a plane of Mg, with O at 0.60 Å, O at 0.69 Å, Mg at 1.32 Å and Nb at 1.61 Å beneath it as cut"}, "method": {"name": "r²SCAN on a slab, with HSE06 for the band edges that are marked so", "program": "dft", "known_error": "In our tests on ten faces, ionisation energies were on average 0.4 eV off in HSE06 and 0.8 in r²SCAN, and up to 1.1 and 1.7 too low (MgO), and seven faces' affinities 0.3 and 0.4 eV off on average, and up to 0.9 and 1.2; the surface energy is untested."}, "notes": ["The band edges are the crystal's own, and leave out the face's states in the gap.", "The cut leaves half of one plane on each side, and a face that ends in a whole plane can have very different values.", "The cut breaks 16.8 Mg–O (2.09 to 2.10 Å) bonds per nm², for the two new faces together.", "The slab is bare and stoichiometric. A learned potential (PET-OMat) chose its cut and starting positions, from which r²SCAN relaxed it, with its middle held. A reconstruction may have been missed.", "The remaining notes are on the crystal's structure and ground state.", "In a wide-gap oxide of Ti, V, Nb, Ta, Mo or W, the gap in r²SCAN is typically 0 to 15% below the measured edge of absorption, by our tests."], "structure": {"cell": {"a": 10.475, "b": 6.077, "c": 5.173, "beta": 111.57}, "sites": [["Mg", "2a", 0, 0, 0], ["Mg", "4h", 0, 0.2569, 0.5], ["Nb", "4i", 0.3113, 0, 0.8488], ["O", "4i", 0.1157, 0, 0.7447], ["O", "4i", 0.3834, 0, 0.2315], ["O", "8j", 0.1182, 0.2521, 0.2545]], "relaxed_in": "r²SCAN", "starting_structure": "a calculated one from the Alexandria database", "slab": {"atoms": 78, "thickness_A": 15.5, "surface_cell": {"a": 6.6, "b": 9.13, "gamma": 99.5}}}, "values": {"surface_energy_J_per_m2": 1.09, "ionisation_energy_eV": 6.26, "electron_affinity_eV": 1.44, "ionisation_energy_hse06_eV": 7.01, "electron_affinity_hse06_eV": 1.08, "gap_at_face_eV": 4.07, "filled_surface_states_above_valence_top_eV": 0.11, "empty_surface_states_below_conduction_bottom_eV": 0.64, "tensile_surface_stress_averaged_over_directions_N_per_m": -0.2, "outer_atoms_move_out_from_slab_middle_A": {"Mg": -0.39}}, "ground_state": {"method": "r²SCAN", "program": "dft", "energy_above_hull_meV_per_atom": 47, "magnetic_order": "none"}, "run_times": {"this_property": ["The learned potential PET-OMat, first guess at the structure, which DFT may not use (13 atoms): 11 s on 4 vCPUs (AMD EPYC).", "The learned potential PET-OMat, screening and relaxations of candidate slabs, 4 runs (at most 128 atoms): from 1.8 min (1 face) to 8.6 min (15 faces) on 16 vCPUs (AMD EPYC), summing to 18 min.", "r²SCAN relaxation in a fixed cell, 2 runs (52 atoms, cell with vacuum): 33 s (6 k-points, 5 steps) and 75 s (9 k-points, 6 steps) on 4 vCPUs.", "r²SCAN single point, 4 runs: from 6 s (13 atoms, 96 k-points) to 69 s (52 atoms, 12 k-points, cell with vacuum) on 4 vCPUs, summing to 2.5 min.", "r²SCAN relaxation in a fixed cell, 4 runs (cell with vacuum): from 19 s (39 atoms, 9 k-points, 7 steps) to 40 s (65 atoms, 9 k-points, 7 steps) on 16 vCPUs (AMD EPYC), summing to 2.1 min.", "r²SCAN single point, 7 runs (cell with vacuum): from 6 s (52 atoms, 4 k-points) to 37 s (78 atoms, 12 k-points) on 16 vCPUs (AMD EPYC), summing to 2.6 min.", "r²SCAN single point, 2 runs: 9 s (13 atoms, 96 k-points) and 17 s (39 atoms, 4 k-points, cell with vacuum) on 4 vCPUs (AMD EPYC).", "r²SCAN single point with band energies, 3 runs (cell with vacuum): from 35 s (65 atoms, 16 k-points, bands at 13 k-points) to 64 s (78 atoms, 12 k-points, bands at 20 k-points) on 16 vCPUs (AMD EPYC), summing to 2.6 min.", "r²SCAN single point with band energies, 2 runs (13 atoms, bands at 1 k-point): 6 s (36 k-points) and 6 s (48 k-points) on 4 vCPUs (AMD EPYC).", "HSE06 single point with band energies (13 atoms, 36 k-points, bands at 4 k-points): 11 s on 16 vCPUs (AMD EPYC).", "HSE06 single point, 3 runs (4 k-points, cell with vacuum): from 24 s (39 atoms) to 62 s (52 atoms) on 16 vCPUs (AMD EPYC), summing to 2.1 min.", "Together these used 7.7 vCPU-hours.", "These runs were for 3 cuts of its faces together."]}}